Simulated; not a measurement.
{"property": "adsorption energy", "adsorbate": "AlCl3", "adsorbate_name": "aluminium trichloride", "adsorbate_formula": "AlCl3", "surface": "α-quartz SiO₂(10-10) with 7.6 vicinal silanols per nm²", "series": ["Adsorption of the methylaluminium chlorides on α-quartz SiO₂(10-10) with 7.6 vicinal silanols per nm², changing the number of Cl", "Adsorption of compounds of Al on α-quartz SiO₂(10-10) with 7.6 vicinal silanols per nm², changing the ligands", "Adsorption of AlCl3 on hydroxylated SiO₂, changing its form and face"], "definition": "The energy of the slab with one adsorbate, less those of the relaxed clean slab and the free adsorbate, so that a negative one means binding. It has no zero-point, thermal or spin–orbit term.", "method": "Plane-wave PAW DFT, with a dipole correction and Gaussian smearing of 0.01 eV, extrapolated to none. r²SCAN+rVV10 relaxed the slabs at a cutoff of 570 eV with the Γ point. rev-vdW-DF2, RPBE-D3, HSE06-D3 and ωB97M-V are self-consistent single points on those structures, at 510 eV (570 for ωB97M-V). D3 is the dftd3 library's, with zero damping for RPBE and Becke–Johnson damping for HSE06. The free adsorbate is in a box, at Γ. The DFT code's cutoffs are the middle of a smooth edge, and its single points have its search for lower electronic states. The slab's runs have no spin, and that with the adsorbate was tested for a magnetic state.", "slab": "The slab was cut from the bulk crystal, with six planes of Si. Its lowest layers are held at the bulk's places, and their cut bonds are capped with OH. Its top was annealed with the learned potential PET-MAD-S 1.6, and r²SCAN+rVV10 then chose among several forms. Its cell has 30 Si, 70 O and 20 H, and one adsorbate on one side, which is 0.76 per nm².", "search": "The learned potential PET-MAD with D3 and another learned potential proposed poses from 208 starts and 48 further moves. DFT took a few steps in 10 trials, and went on to relax 4. The search was for the whole molecule, and didn't look for its reactions, whose products may lie much lower. Starts were put in contact, so a barrier may lie between the gas and a structure here.", "known_errors": "Against 14 measured energies of small molecules on hydroxylated silica, r²SCAN+rVV10 failed our check. It missed them by 0.51 eV on average (95% of their mean), mostly binding too strongly, and changes between like cases by 0.30 eV (326%). The other methods' errors in the energies were 83% in rev-vdW-DF2, 78% in RPBE-D3, 101% in HSE06-D3 and 93% in ωB97M-V. All but one of those cases set a powder against the best site of a small patch of glass, which has deep hollows and strained Si. They leave out additions across a Si–O bond, by a rule made after the first results. On quartz, the one crystal, r²SCAN+rVV10's error was 5%. None of those adsorbates had Al or Cl. In 76 adsorptions of molecules on silicon and, less often, its oxide and nitride, mostly weak ones, the mean differences from our values corrected to CCSD(T) were 8% (0.05 eV) for r²SCAN+rVV10, 10% for rev-vdW-DF2, 12% for ωB97M-V, 15% for RPBE-D3 and 17% for HSE06-D3. In 70 random cases, two searches that were at least as thorough as this one differed by over 0.05 eV in five (by up to 1.2 eV, or about 50%), and in a sixth only one of them found a minimum with the molecule whole. So a lower structure is missed in a few per cent or more. In 25 cases, 1.3 to 2 times the area moved the energy by 0.02 eV on average (1%), and 0.19 at most. In 27 cases on nine crystalline faces, a slab half as thick again moved it by 0.01 eV on average (1%) and 0.08 at most, but on rutile TiO₂(110) the thickness moved it by up to 0.3 eV (12%).", "notes": ["The energies count from a single molecule, but its vapour can be largely dimers or larger clusters, from which it would bind less strongly."], "adsorption_energy_eV": {"r²SCAN+rVV10": -1.79, "rev-vdW-DF2": -1.54, "RPBE-D3": -1.42, "HSE06-D3": -1.82, "ωB97M-V": -1.75}, "agreement": "The 5 functionals agree on the sign. They span 0.40 eV, or 22% of r²SCAN+rVV10's value.", "the_same_from_half_of_Al2Cl6_eV": {"r²SCAN+rVV10": -1.07, "rev-vdW-DF2": -0.91, "RPBE-D3": -0.85, "HSE06-D3": -1.11, "ωB97M-V": -1.07}, "log10_of_the_desorption_rate_per_s": {"about": "Only an estimate, which takes the binding energy for the barrier. Its prefactor of 1e16 per second is assumed, and could be off by two or three powers of ten. Each 0.1 eV of error in the energy is about another, and r²SCAN+rVV10 mostly binds too strongly, so the true rate is probably higher, and may lie outside the range. A reaction may come first.", "150 °C": {"r²SCAN+rVV10": -5, "range_over_the_functionals": [-6, -1]}, "300 °C": {"r²SCAN+rVV10": 0, "range_over_the_functionals": [0, 4]}}, "in_r²SCAN+rVV10": {"geometry": {"about": "A bond here is a distance within 0.4 Å of the sum of two covalent radii, or 0.3 Å with H.", "binding": "Its Al is bonded to 1 O of the surface. It accepts 2 hydrogen bonds.", "bonds_to_the_surface": {"adsorbate Al (which had bonds to 3 Cl) to surface O (which had bonds to 1 H and 1 Si)": {"ang": [1.85], "bond_index_ICOBI": [0.41]}}, "hydrogen_bonds_ang": [{"surface O–H···Cl": 2.23}, {"surface O–H···Cl": 2.34}], "height_of_its_lowest_Al_over_the_outermost_O_ang": 1.92, "its_most_changed_bonds_free_and_adsorbed_ang": {"Al–Cl": [[2.066, 2.13], [2.066, 2.128], [2.066, 2.101]]}, "angles_free_and_adsorbed_deg": {"at its bonded Al": [[120.0, 120.0, 120.0], [114.5, 114.6, 114.9]]}, "largest_move_in_the_slab_but_for_H_ang": {"O": 0.3}, "shortest_distance_to_its_periodic_images_ang": 7.71}, "parts_of_the_energy_eV": {"straining_the_slab": 0.57, "straining_the_adsorbate": 0.45, "joining_the_two_in_those_shapes": -2.81}, "rVV10's_term_within_the_whole_eV": -0.31, "bader_charges_e": {"net_on_the_adsorbate's_atoms": 0.04, "at_its_closest_bonds_before_and_after": {"adsorbate Al (which had bonds to 3 Cl)": [2.44, 2.5], "surface O (which had bonds to 1 H and 1 Si)": [-1.49, -1.59]}}, "dipole_of_the_free_adsorbate_debye": 0.0, "shift_of_the_vacuum_level_on_adsorption_eV": 0.6, "vibrations": {"about": "Harmonic and unscaled. The slab is fixed but for atoms bonded to the adsorbate (unless 6.5 or more times as heavy as their partner), so some modes are partly the slab's. The zero-point change is with all of it fixed. The adsorbed list has only modes with over 12% of their kinetic energy on the adsorbate, so it may lack the Al–O stretching against the surface, in which mostly the slab's lighter atom moves. Modes against the surface are rough, and those under 100 cm⁻¹ aren't listed.", "free_per_cm": [626, 624, 385, 200, 146, 145], "adsorbed_per_cm": [558, 531, 422, 331, 286, 165, 156, 125, 109], "change_of_zero_point_energy_on_adsorption_eV": 0.03}, "structure": {"about": "In Å, from the slab's nearest atom, with z along the outward normal.", "cell_ang": [[11.121, 0.0, 0.0], [0.937, 11.766, 0.0], [0.0, 0.0, 30.0]], "adsorbate": ["Al 0.01 -0.43 1.80", "Cl -0.50 -2.50 1.85", "Cl 2.00 0.00 2.42", "Cl -1.46 0.85 2.59"], "nearest_atoms_of_the_slab": ["O 0.00 0.00 0.00", "H 3.07 0.34 0.49", "H 0.36 -4.16 0.44", "H -0.31 0.98 -0.16", "H -1.60 2.50 0.11", "O 3.53 0.05 -0.32", "H -2.81 -3.87 0.09", "Si 0.15 -0.93 -1.37", "O 0.89 -4.59 -0.25", "O -0.75 2.36 -0.35", "O 1.21 -2.09 -1.05", "O -2.49 -4.79 0.11", "H 4.22 -1.49 0.06", "O -3.40 -2.26 -0.34", "O -1.27 -1.58 -1.74", "O -3.93 2.32 0.08"]}}, "orbital_levels_from_the_vacuum_eV": {"about": "A thin slab's edges differ from a thick crystal's, and may be those of either face. An empty level within 1.2 eV of the vacuum is left out.", "r²SCAN+rVV10": {"clean_slab_over_the_whole_zone": {"highest_filled": -8.49, "lowest_empty": -2.05}, "free_adsorbate": {"highest_filled": -8.32, "lowest_empty": -1.8}, "with_the_adsorbate_on_the_mesh": {"highest_filled": -8.26, "lowest_empty": -2.63, "shares_of_those_on_the_adsorbate": [0.97, 0.01]}}, "HSE06": {"clean_slab_over_the_whole_zone": {"highest_filled": -9.4, "lowest_empty": -1.85}, "free_adsorbate": {"highest_filled": -9.01, "lowest_empty": -1.85}, "with_the_adsorbate_on_the_mesh": {"highest_filled": -8.91, "lowest_empty": -2.45, "shares_of_those_on_the_adsorbate": [0.97, 0.01]}}}, "runs_below": "They are those on the slab with its adsorbate, and any that ran out of memory. The references' had like inputs, and are left out with their warnings. The first steps were stopped after six on purpose, which the DFT code can call a failure.", "run_times": ["relaxations with a learned potential, and not DFT (124 atoms): 28 s on one shared H100.", "search for poses with the learned potential PET-MAD-S 1.6.0 and D3 (124 atoms): 1,073 s on 16 vCPUs (Intel Xeon).", "r²SCAN+rVV10 first steps from several poses in the DFT code, 3 runs (124 atoms): 77 to 403 s each on 8 vCPUs (AMD EPYC, Intel Xeon).", "r²SCAN+rVV10 relaxation, 4 runs (124 atoms): 73 to 180 s each on 8 vCPUs (AMD EPYC).", "r²SCAN+rVV10 forces at displaced structures, for vibrations, in the DFT code (124 atoms): 741 s on 8 vCPUs (AMD EPYC).", "r²SCAN+rVV10 single point (124 atoms): 196 s on 8 vCPUs (AMD EPYC).", "rev-vdW-DF2 and RPBE single points (124 atoms): 23 s on 8 vCPUs (AMD EPYC).", "HSE06 single point (124 atoms): 171 s on 8 vCPUs (AMD EPYC).", "ωB97M-V single point (124 atoms): 510 s on 8 vCPUs (AMD EPYC)."]}